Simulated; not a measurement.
{"formula": "La2CuAl", "space_group": "P2_1/m", "property": "magnetic ground state among collinear orders", "method": {"name": "r²SCAN", "program": "dft", "known_error": "On metals with no moment on V to Ni or in an f shell in our tests, it told rightly whether a magnet has a net moment or is an antiferromagnet in 4 of 7, gave moments to 7 of 18 that have no magnetic order, and made weak magnets' moments several times too large. Its competing phases and elements may have used any of our builds. Put on one zero, their energies agreed within 0.13 meV per atom in nine of ten, but about one magnetic run in fifty ended in another state."}, "structure": {"cell": {"a": 5.496, "b": 4.479, "c": 8.821, "beta": 97.12}, "sites": [["La", "2e", 0.2238, 0.25, 0.4395], ["La", "2e", 0.7333, 0.25, 0.908], ["Cu", "2e", 0.1819, 0.25, 0.7853], ["Al", "2e", 0.6895, 0.25, 0.2634]], "relaxed_in": "r²SCAN", "starting_structure": "a calculated one from the Alexandria database"}, "values": {"magnetic_order": "none", "kind_of_order_is_decided_in_this_method": true, "net_moment_μB_per_formula_unit": 0.0}, "ground_state": {"method": "r²SCAN", "program": "dft", "energy_above_hull_meV_per_atom": 27}, "notes_on_the_results": {"notes": ["No lower state came from starting with parallel or opposed spins."]}}